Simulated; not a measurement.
{"formula": "BaLa2PtO5", "space_group": "P4/mbm", "property": "surface energy and band edges", "of": {"face": "(1 0 0)", "termination": "La, with 2 O at 1.27 Å beneath it as cut"}, "method": {"name": "r²SCAN on a slab, with HSE06 for the band edges that are marked so", "program": "dft", "known_error": "In our tests on ten faces, ionisation energies were on average 0.4 eV off in HSE06 and 0.8 in r²SCAN, and up to 1.1 and 1.7 too low (MgO), and seven faces' affinities 0.3 and 0.4 eV off on average, and up to 0.9 and 1.2; the surface energy is untested."}, "notes": ["The cut isn't flat, but goes round some atoms.", "The cut breaks 24.4 La–O (2.55 to 2.67 Å) and 9.7 Ba–O (3.04 Å) bonds per nm², for the two new faces together.", "The slab is bare and stoichiometric. A learned potential (PET-OMat) chose its cut and starting positions, from which r²SCAN relaxed it, with its middle held. A reconstruction may have been missed.", "The remaining notes are on the crystal's structure and ground state.", "In our tests on compounds of Rh, Ir, Pd, Pt or Au with oxygen or a halogen, the gap in r²SCAN was typically 30 to 50% narrower than HSE06's, which may itself be too wide.", "With spin–orbit coupling a gap in r²SCAN is usually too narrow, so it needn't be nearer the real one than the gap without."], "caution": "Some of these results are doubtful; see the notes after them.", "values": {"surface_energy_J_per_m2": 1.42, "ionisation_energy_eV": 1.45, "electron_affinity_eV": -1.26, "ionisation_energy_hse06_eV": 1.99, "electron_affinity_hse06_eV": -1.67, "tensile_surface_stress_averaged_over_directions_N_per_m": 0.4, "outer_atoms_move_out_from_slab_middle_A": {"La": -0.41}}, "structure": {"cell": {"a": 6.908, "c": 5.945}, "sites": [["Ba", "2a", 0, 0, 0], ["La", "4h", 0.1753, 0.6753, 0.5], ["Pt", "2d", 0, 0.5, 0], ["O", "2b", 0, 0, 0.5], ["O", "8k", 0.3586, 0.8586, 0.2464]], "relaxed_in": "r²SCAN", "starting_structure": "a measured one from the Crystallography Open Database", "slab": {"atoms": 54, "thickness_A": 20.7, "surface_cell": {"a": 5.94, "b": 6.91, "gamma": 90.0}}}, "ground_state": {"method": "r²SCAN", "program": "dft", "energy_above_hull_meV_per_atom": 0, "magnetic_order": "none"}, "notes_on_the_results": {"notes": ["The ionisation energy lies outside the usual range, so it may be wrong.", "The slab's lowest empty level lies 1.9 eV below the crystal's conduction band. It isn't counted as a state of the face, since it is bound by under 0.7 eV, if at all, and so probably spreads into the vacuum.", "The values leave out spin–orbit coupling, which takes the crystal's gap from 2.71 to 2.57 eV, and can move both band edges.", "Another cut of this face gives 1.35 J/m²."]}, "run_times": {"this_property": ["The learned potential PET-OMat, first guess at the structure, which DFT may not use (18 atoms): 12 s on 4 vCPUs (AMD EPYC).", "The learned potential PET-OMat, screening and relaxations of candidate slabs, 3 runs (at most 128 atoms): from 94 s (1 face) to 5.9 min (13 faces) on 16 vCPUs (AMD EPYC), summing to 11 min.", "r²SCAN relaxation in a fixed cell, 10 runs (cell with vacuum): from 27 s (36 atoms, 9 k-points, 6 steps) to 4.5 min (180 atoms, 4 k-points, 6 steps) on 16 vCPUs (AMD EPYC), summing to 17 min.", "r²SCAN single point, 10 runs (cell with vacuum): from 27 s (36 atoms, 25 k-points) to 4.8 min (180 atoms, 6 k-points) on 16 vCPUs (AMD EPYC), summing to 14 min.", "r²SCAN single point, 10 runs: from 15 s (18 atoms, 54 k-points) to 80 s (54 atoms, 6 k-points, cell with vacuum) on 4 vCPUs (AMD EPYC), summing to 6.7 min.", "r²SCAN single point with band energies, 5 runs (cell with vacuum): from 86 s (54 atoms, 12 k-points, bands at 22 k-points) to 10 min (180 atoms, 6 k-points, bands at 12 k-points) on 16 vCPUs (AMD EPYC), summing to 19 min.", "r²SCAN single point with band energies, 2 runs (18 atoms, 36 k-points, bands at 1 k-point): 9 s each on 4 vCPUs (AMD EPYC).", "HSE06 single point with band energies (18 atoms, 36 k-points, bands at 4 k-points): 28 s on 16 vCPUs (AMD EPYC).", "HSE06 single point, 4 runs (cell with vacuum): from 8.8 min (36 atoms, 6 k-points) to 88 min (54 atoms, 4 k-points) on 16 vCPUs (AMD EPYC), summing to 2.3 h.", "HSE06 single point, out of memory (108 atoms, 4 k-points, cell with vacuum): 53 s on 16 vCPUs (AMD EPYC).", "Together these used 54 vCPU-hours.", "These runs were for 5 cuts of its faces together."]}}